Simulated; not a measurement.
{"material": "amorphous Ta₄₈Hf₄₀Si₁₂ oxide", "family": "amorphous high-κ oxides", "design": {"base": "Ta", "second": "Hf", "second_percent": 40, "third": "Si", "third_percent": 12, "fourth": null, "fourth_percent": 0, "nitrogen": 0}, "nominal_atomic_percent": {"Hf": 12.35, "O": 69.14, "Si": 3.7, "Ta": 14.81}, "method": "One cell of this glass, which learned potentials quenched from the melt and DFT then relaxed. One cell's values scatter about the glass's. Springs kept the hot anions from pairing. So fast a quench leaves more disorder than a real glass has, and the composition may really crystallise or unmix. VASP then calculated the cells in r²SCAN+rVV10 at one k-point, without spin. A learned potential proposes how the ions follow a strain or a field, and directions in which it slides are pinned. That can leave one cell's modulus a fifth too high. The moduli are Voigt's averages, an upper bound. Neighbours are counted within 1.32 times the cation's usual distance to its three nearest anions, and their means are over the cations. The mean bond length averages each kind of bond's median. The formation energy is from the elements' crystals and molecules, with no correction. The electrons' responses are plain r²SCAN's. The spectrum is of independent electrons on a finer mesh, with the empty bands raised by HSE06's shift. Tauc's line is fitted where α is 30,000 to 200,000 per cm, and no gap is given where it ends well below the cells' lowest transitions. The index is at 633 nm, from ε∞ in a finite field, with that spectrum's dispersion.", "check_against_measurements": {"summary": "Against measurements on dense films and bulk glasses of oxides and oxynitrides, this method's mean error, and its root-mean-square error in a change, were: density 1% low and 5% (45 cases); Young's modulus 18% low and 21% (29 cases); index 1% high and 3% (34 cases); dielectric constant κ 3% low and 37% (76 cases); Tauc gap 13% low and 23% (31 cases, and 1 with no value). Over amorphous materials of all sorts, they were 1% high and 2% for 50 bond lengths, and 1% high and 13% for 53 coordination numbers. No formation energy or thermal conductivity was compared.", "properties": {"density": {"bar": "met", "least_change_taken_as_resolved": "12%"}, "Young's modulus": {"bar": "missed, with an error in a change of 21% (23% among films), against a bar of 11% and 64% for predicting no change", "least_change_taken_as_resolved": "26%"}, "refractive index": {"bar": "missed, with an error in a change of 4.1% among films, against a bar of 3.5% and 19% for predicting no change", "least_change_taken_as_resolved": "7%"}, "dielectric constant κ": {"bar": "missed, with an error in a change of 37% (45% among films), against a bar of 15% and 90% for predicting no change", "least_change_taken_as_resolved": "57%"}, "Tauc gap": {"bar": "missed, with an error in a change of 23%, against a bar of 9% and 39% for predicting no change", "least_change_taken_as_resolved": "26%"}, "mean bond length": {"bar": "missed, with an error in a change of 2.7% among films, against a bar of 2% and 22% for predicting no change", "least_change_taken_as_resolved": "4%"}, "mean coordination number": {"bar": "missed, with an error in a change of 13% (15% among films), against a bar of 10% and 69% for predicting no change", "least_change_taken_as_resolved": "17%"}}}, "atoms_in_the_cell": {"Hf": 13, "O": 72, "Si": 3, "Ta": 16}, "density_g_per_cm3": 7.843, "youngs_modulus_gpa": 111.037, "mean_coordination": 5.938, "mean_bond_length_angstrom": 2.002, "formation_energy_ev_per_atom": -3.273, "static_dielectric_constant": 15.222, "refractive_index": 2.05, "tauc_gap_ev": 4.713, "bulk_modulus_gpa": 88.621, "shear_modulus_gpa": 42.998, "electronic_dielectric_constant": 4.057, "hse06_gap_between_levels_at_gamma_ev": 4.6, "failures": [], "structure_from_the_learned_potential": {"cubic_cell_side_angstrom": 11.098, "positions_angstrom": {"Hf": [[3.635, 1.233, 2.268], [2.747, 1.837, 7.944], [5.614, 2.613, 4.949], [3.993, 9.372, 9.19], [2.807, 8.233, 6.196], [6.169, 7.147, 7.067], [1.247, 0.651, 10.583], [10.856, 0.479, 7.475], [3.95, 5.807, 4.172], [8.46, 5.614, 4.204], [6.175, 10.591, 1.22], [3.777, 4.683, 7.293], [0.001, 3.965, 6.742]], "O": [[9.017, 5.221, 10.507], [4.258, 3.09, 8.475], [4.201, 1.592, 6.17], [7.867, 6.141, 8.031], [4.684, 8.913, 7.198], [3.59, 3.105, 1.271], [1.02, 4.888, 5.168], [8.557, 7.845, 10.202], [3.362, 9.958, 5.24], [5.68, 9.755, 10.37], [7.005, 8.455, 5.705], [10.14, 2.283, 6.994], [0.998, 7.35, 6.164], [5.207, 5.204, 2.772], [2.285, 5.35, 0.358], [8.785, 0.106, 7.624], [6.295, 10.875, 5.466], [1.444, 1.111, 6.248], [6.584, 8.511, 1.111], [0.255, 9.953, 6.363], [1.739, 9.031, 2.479], [4.176, 7.25, 1.275], [9.686, 7.961, 7.663], [10.638, 5.152, 8.23], [7.601, 7.312, 3.206], [7.222, 3.825, 4.736], [9.009, 2.783, 0.972], [2.464, 4.924, 2.972], [0.91, 1.586, 8.782], [7.057, 8.664, 8.272], [2.746, 7.484, 4.146], [9.803, 9.513, 2.746], [4.277, 4.131, 5.281], [6.818, 2.435, 6.695], [2.766, 8.003, 10.415], [0.119, 10.387, 9.167], [7.675, 5.149, 2.262], [6.313, 0.081, 7.821], [2.541, 1.852, 3.87], [2.027, 3.616, 7.209], [6.379, 3.39, 0.382], [10.122, 4.947, 3.192], [9.552, 7.42, 4.661], [5.287, 1.588, 3.353], [5.77, 5.015, 7.485], [2.545, 10.36, 10.2], [2.216, 8.736, 8.102], [2.888, 5.873, 8.656], [2.924, 1.895, 10.141], [0.104, 2.507, 4.448], [5.103, 7.332, 9.355], [8.078, 3.515, 8.441], [4.929, 1.052, 0.644], [4.085, 6.582, 6.212], [6.166, 1.803, 9.58], [8.977, 9.88, 5.447], [3.688, 11.094, 8.068], [8.953, 1.408, 9.82], [0.044, 7.262, 9.743], [4.574, 4.63, 10.425], [0.593, 0.053, 3.84], [9.281, 4.761, 5.956], [0.452, 9.429, 0.389], [10.546, 0.665, 0.757], [4.29, 10.188, 2.295], [7.074, 10.12, 3.046], [1.851, 0.497, 1.478], [5.087, 7.606, 3.549], [7.871, 0.355, 0.831], [0.996, 3.453, 1.713], [7.018, 6.025, 5.618], [6.594, 6.236, 0.191]], "Si": [[2.406, 4.2, 1.465], [9.086, 1.266, 0.329], [1.242, 1.299, 4.641]], "Ta": [[4.724, 2.688, 10.482], [0.355, 10.301, 2.123], [7.473, 9.964, 6.868], [0.584, 4.101, 3.547], [8.293, 9.042, 3.853], [6.157, 6.665, 2.052], [1.042, 8.796, 9.775], [6.745, 8.012, 10.317], [7.594, 1.647, 8.417], [7.929, 4.28, 0.625], [3.574, 6.207, 10.324], [4.63, 10.858, 6.332], [3.54, 8.475, 2.622], [9.504, 6.392, 9.057], [10.528, 8.305, 6.095], [7.502, 4.348, 6.786]]}}, "structure_relaxed_by_dft": {"cubic_cell_side_angstrom": 11.096, "positions_angstrom": {"Hf": [[3.631, 1.246, 2.256], [2.756, 1.827, 7.949], [5.615, 2.61, 4.962], [3.998, 9.372, 9.17], [2.794, 8.23, 6.186], [6.173, 7.14, 7.055], [1.251, 0.651, 10.592], [10.857, 0.488, 7.496], [3.911, 5.786, 4.174], [8.465, 5.603, 4.193], [6.158, 10.575, 1.211], [3.776, 4.687, 7.297], [0.019, 3.969, 6.713]], "O": [[9.041, 5.209, 10.508], [4.276, 3.083, 8.463], [4.205, 1.582, 6.156], [7.879, 6.141, 8.028], [4.68, 8.911, 7.17], [3.587, 3.112, 1.252], [1.097, 4.903, 5.15], [8.553, 7.835, 10.207], [3.366, 9.943, 5.199], [5.675, 9.75, 10.363], [7.008, 8.468, 5.678], [10.135, 2.294, 7.036], [0.983, 7.349, 6.163], [5.187, 5.182, 2.788], [2.253, 5.348, 0.334], [8.792, 0.106, 7.624], [6.313, 10.877, 5.454], [1.454, 1.112, 6.257], [6.528, 8.488, 1.114], [0.261, 9.96, 6.38], [1.731, 9.05, 2.513], [4.145, 7.239, 1.292], [9.695, 7.956, 7.676], [10.654, 5.16, 8.206], [7.593, 7.295, 3.192], [7.22, 3.834, 4.753], [8.994, 2.771, 0.989], [2.46, 4.919, 2.941], [0.924, 1.582, 8.793], [7.046, 8.649, 8.262], [2.729, 7.476, 4.162], [9.795, 9.494, 2.763], [4.272, 4.126, 5.292], [6.829, 2.439, 6.703], [2.78, 8.022, 10.413], [0.11, 10.386, 9.176], [7.661, 5.129, 2.273], [6.316, 0.069, 7.812], [2.505, 1.909, 3.847], [2.039, 3.608, 7.209], [6.372, 3.391, 0.369], [10.14, 4.961, 3.204], [9.527, 7.415, 4.671], [5.272, 1.602, 3.36], [5.777, 5.026, 7.477], [2.549, 10.372, 10.167], [2.227, 8.74, 8.093], [2.89, 5.889, 8.649], [2.934, 1.89, 10.135], [0.086, 2.542, 4.53], [5.099, 7.331, 9.342], [8.074, 3.525, 8.456], [4.934, 1.059, 0.642], [4.078, 6.578, 6.217], [6.187, 1.801, 9.567], [8.99, 9.876, 5.455], [3.711, 11.09, 8.05], [8.987, 1.404, 9.819], [0.056, 7.254, 9.771], [4.562, 4.633, 10.415], [0.565, 0.097, 3.837], [9.296, 4.759, 5.955], [0.49, 9.442, 0.395], [10.535, 0.648, 0.778], [4.282, 10.212, 2.288], [7.061, 10.094, 3.03], [1.86, 0.5, 1.482], [5.073, 7.599, 3.556], [7.858, 0.335, 0.809], [0.98, 3.434, 1.7], [7.047, 6.04, 5.617], [6.59, 6.217, 0.189]], "Si": [[2.385, 4.193, 1.439], [9.077, 1.259, 0.336], [1.234, 1.325, 4.653]], "Ta": [[4.732, 2.687, 10.469], [0.338, 10.307, 2.132], [7.483, 9.958, 6.873], [0.603, 4.09, 3.545], [8.269, 9.019, 3.872], [6.14, 6.643, 2.06], [1.052, 8.804, 9.771], [6.737, 7.995, 10.314], [7.626, 1.655, 8.409], [7.927, 4.28, 0.622], [3.562, 6.218, 10.332], [4.641, 10.841, 6.31], [3.54, 8.49, 2.652], [9.525, 6.392, 9.069], [10.514, 8.317, 6.094], [7.513, 4.359, 6.786]]}}, "run_times": ["melt and quench on the learned potential PET-MAD-S 1.6, 6 runs (97 to 104 atoms): 7,212 to 8,776 s each on 4 vCPUs (AMD EPYC).", "r²SCAN+rVV10 relaxation in VASP, 6 runs (97 to 104 atoms): 458 to 3,772 s each on 16 vCPUs (AMD EPYC, Intel Xeon).", "r²SCAN response to a field in VASP, 4 runs (97 to 104 atoms): 937 to 4,345 s each on 16 vCPUs (AMD EPYC, Intel Xeon).", "r²SCAN response to a field in VASP (again, by damped steps, as the Born charges had missed their sum rule), 2 runs (97 to 104 atoms): 2,026 to 3,467 s each on 16 vCPUs (AMD EPYC).", "r²SCAN+rVV10 force constants in VASP, 4 runs (97 to 104 atoms): 519 to 882 s each on 16 vCPUs (AMD EPYC, Intel Xeon).", "r²SCAN+rVV10 elastic constants in VASP, 6 runs (97 to 104 atoms): 806 to 1,398 s each on 16 vCPUs (AMD EPYC, Intel Xeon).", "HSE06 levels in VASP, 4 runs (97 to 104 atoms): 212 to 348 s each on 16 vCPUs (AMD EPYC, Intel Xeon).", "r²SCAN optical spectrum in VASP, 4 runs (97 to 104 atoms): 492 to 811 s each on 16 vCPUs (AMD EPYC, Intel Xeon)."]}